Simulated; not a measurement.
{"film": "amorphous Ga–Zn oxide (Ga:Zn = 1:1)", "defect": "a proton", "series": "Protons in whole cells of amorphous In–Ga–Zn oxides, from film to film", "method": "Plane-wave PAW DFT in our DFT code, at the one k-point (¼, ¼, ¼) and at the film's own fixed lattice. r²SCAN found the structures, with the middle of a smooth cutoff at 330 eV in the searches and then at 540 eV. HSE06, DD-PBE0 and HISS are single points at those structures, at 510 eV. DD-PBE0 has 1/ε∞ = 0.306 of exact exchange, by the film's calculated ε∞, and HISS is a double range-separated hybrid. An even number of electrons was relaxed without spin, and then tested for a lower magnetic state in r²SCAN, but not in the hybrids. \"HSE06, relaxed\" has each structure converged again in HSE06. The search alone was at the k-point (½, ½, ½). A site is named by the metals about its O in the perfect film. The proton was relaxed from three starts on every O, and from more on the lower ones, with no anneal of the film. The hydride was relaxed in holes throughout the cell, and again about the lowest. A minimum or a hop wasn't kept if its atoms that move over 0.5 Å are 20 or more, and form a chain across the cell, and so join their own images. A glass can relax for good when it's disturbed. So at low or limiting minima the defect was undone and the film relaxed, and any gain of over 0.05 eV was added back there, and at each minimum that is nearer to that film than to the first. That test can miss a gain, so a low site may still owe some of its depth to one. It can also find a gain that a form hadn't taken, which puts that form too high. H⁻ was also searched at a few single sites of the same cell, at (¼, ¼, ¼) and with its hops. The lowest of those forms count too where, after tests for a chain and for a gain, they lie clearly under the others in r²SCAN or in a hybrid's single point. At −1, H was also searched throughout the cell as a hydroxyl beside two electrons that metals trap, mostly by drawing two metals together as the O between them made way. That search was at (¼, ¼, ¼), and passed over any form whose undoing left the glass itself lower. Each such form has its own correction for images. It had no hops, so how fast it arises is unknown. The table's energies are r²SCAN single points at 540 eV on the search's structures. An O's lowest minimum may also be one that the search for hops came upon, and the low sites were searched hardest. The cell's lowest were relaxed again at 540 eV. A linear fit of ours, of the hybrids' energies to interatomic distances, then picked any further minima of charge +1 that a hybrid might put under the lowest, and up to three of those were converged too. One was passed over if it lay in another relaxed film, or if its own or a neighbour's undoing showed a gain in r²SCAN, or by that fit one of over half its depth in a hybrid. No value is the fit's. A formation energy has the Fermi level at the same method's conduction edge, with the atoms at rest, counts O from ½O₂ and H from ½H₂, and has Kumagai and Oba's correction for a charge's images, as the mean over the cell's converged structures at that charge. The level is the Fermi level at which the lowest forms that were found at the two charges tie, wherever they lie in the cell. It's counted from that edge, so one in the gap is negative. Lengths, charges and harmonic wavenumbers are r²SCAN's. In, Ga and Zn count as bonded to O within 2.65, 2.35 and 2.5 Å, and to H within 2.45, 2.2 and 2.25. A bond to O is broken or made if it passes that by 0.15 Å on both sides.", "film's_making": "The film is modelled by 8 cubic, periodic and stoichiometric cells of 162 atoms, with no surface and no hydrogen of their own. A learned potential cooled each from a melt, at 10 K/ps from 1,900 to 700 K, at no pressure. r²SCAN relaxed the cells to zero pressure, though a cube keeps a shear stress of about 1 GPa, and aged them: it put a vacancy (neutral, and +2) or a proton at each O, or a hydride beside each metal atom, relaxed, undid that and relaxed again, and kept any form that was over 0.04 eV lower with no O–O or metal–metal bond. A wider search can still find lower ones. A sputtered or ALD film isn't made so, and its structure may differ.", "known_errors": "In six cells of different compositions, r²SCAN's search for the proton went on with more starts at every O and about 70% more hops, which lowered the lowest site in one, by 0.06 eV. An anneal by a learned potential, of 32 ps at up to 900 K, then led to a deeper site in two, by 0.12 and 0.18 eV (9 and 15% of the long-range barrier), or in all six, by up to 0.5, if changes that span the cell count. None of those cells was of lowered density. Some of a site's depth in a hybrid may be a gain of the film's that r²SCAN lacks. The remaining tests were of defects at single sites in such films. Forms in five compositions were relaxed again in cells eight times as large, in r²SCAN at the lower cutoff and with no new search. Some bare vacancies then gave their electrons to the band, and fell by 0.4 to 1.5 eV (30% of r²SCAN's gap or more), so the small cell can hold forms that a film wouldn't. They were all three neutral ones whose filled level lay within 0.3 eV of the conduction edge, three of 13 from there to 0.7, and seven of nine at +1 within 0.6, but none of 13 deeper forms. With electrons kept at the defect, 39 levels moved by 0.05 eV (root mean square; 4% of that gap), and 81 formation energies by 0.06, but 20 others, in which more than five atoms move over 0.5 Å, by 0.18 (15%). At the same structures, 16 r²SCAN levels differed in VASP by 0.04 eV, and 40 formation energies by 0.07 (root mean squares; 3 and 5% of the gap). From each method's conduction edge, 29 levels lay on average 0.57 eV higher in r²SCAN than in the RPA with G₀W₀'s edge, and 0.40 higher in HSE06 (19 and 14% of G₀W₀'s gap). DD-PBE0's and HISS's differed from the RPA's by 2 and 5% of it (root mean squares), though their gaps are 17% wider. Those tests were made before the hydroxyl was searched at −1. With about twice the starts its energy stayed within 0.05 eV at 17 of 24 sites, fell at six, by up to 0.3 eV (about 25% of r²SCAN's gap), and rose at one, by 0.4. A site then also starts from the whole cell's other minima, which lowered about one in eight, by a median of 0.3 eV and up to 1.2. Others may be missed by as much. In cells eight times as large, 20 forms with two electrons trapped beside one H were relaxed again too. Five of the nine whose filled level lay over r²SCAN's conduction edge or within 0.3 eV of it gave them to the band, but none of 11 deeper ones. With their electrons kept, their levels moved by 0.05 eV (root mean square; 3% of r²SCAN's gap). With the hydroxyl, 13 r²SCAN levels differed in VASP by 0.02 eV (2% of the gap), and 11 lay on average 0.57 eV over the RPA's, HSE06's 0.36 over, DD-PBE0's 0.04 under and HISS's 0.06 over (19, 12, 1 and 2% of G₀W₀'s gap). The correction for images puts its whole charge at the H, which by a model of two point charges lowers its level by about 0.02 eV. ", "lab_check": "We found no measured thermodynamic level or formation energy of this defect in an amorphous film, so those and their trends with composition are unchecked. r²SCAN and HSE06 make H a shallow donor in crystalline ZnO, In₂O₃ and β-Ga₂O₃, as H or muonium is observed to be, while DD-PBE0 and HISS put its (+1/−1) level 0.3 eV under β-Ga₂O₃'s conduction edge. In dense amorphous InGaZnO₄ each method makes the lowest H⁺ stabler than the lowest H⁻ up to the conduction edge, in all eight cells, and in HSE06 no neutral atom was stable at any of 58 sites, as measured carriers and muons imply. A hydroxyl beside two trapped electrons, which was searched after that check, is stabler than the cell's lowest H⁺ at the edge in one of them in DD-PBE0 and HISS, and in none in r²SCAN or HSE06. With no bar set, H⁻'s filled level there (at the 50 or so sites where it stood out from the valence band) was on average 27% shallower in HSE06 than a measured state that grows with H but may be OH's, and 3 to 6% deeper in HISS and DD-PBE0. Five of hydrogen's harmonic wavenumbers in crystalline ZnO and In₂O₃ were 5.3% from measured ones in r²SCAN (root mean square, with the stretches' anharmonicity taken out), which just misses our bar of 5%. HSE06's gap of amorphous InGaZnO₄ is 21% under measured ones, and DD-PBE0's and HISS's are 8 to 9% over.", "cell": {"name": "cell 4", "atoms": "Ga36 Zn36 O90", "side_Å": 12.64, "film's_density_g/cm³": 5.17, "defects_per_cm³": "5e+20"}, "table_in_r²SCAN": {"columns": "the O and its metals; and at its lowest minimum, H's distances to that O and to the next in Å, the furthest move of an atom of the film in Å, and the energy. Energies are in eV, over the table's lowest.", "rows": ["72 Ga2Zn 0.978 2.24 0.6 1.08", "73 GaZn3 1.005 1.68 0.8 0.48", "74 Ga3 0.992 1.82 0.8 0.62", "75 Ga3Zn 0.974 1.98 0.5 1.08", "76 GaZn2 0.967 2.50 1.1 0.47", "77 GaZn2 0.989 1.98 0.3 0.62", "78 Ga2Zn 0.981 2.17 0.4 0.85", "79 Ga3Zn 1.003 1.58 1.0 1.04", "80 GaZn2 0.979 1.98 0.2 0.38", "81 Ga2Zn 0.979 2.05 0.9 0.84", "82 Ga2Zn 0.977 2.13 0.3 1.25", "83 Ga3 0.981 1.99 0.8 0.65", "84 Ga2Zn 0.976 2.36 0.3 1.06", "85 GaZn2 0.995 1.74 1.6 0.36", "86 Ga2Zn2 1.006 1.64 1.3 1.25", "87 Ga2Zn 1.048 1.49 0.4 0.52", "88 Ga2Zn 0.989 1.88 0.7 0.47", "89 Ga2Zn 0.985 2.01 0.5 0.33", "90 Ga2Zn 0.974 2.44 0.3 0.90", "91 Ga2Zn 0.978 2.16 1.0 0.76", "92 Ga2Zn2 1.003 1.68 0.7 1.68", "93 Ga2Zn 1.007 1.66 0.5 0.36", "94 GaZn2 0.979 2.02 0.4 1.05", "95 Ga2Zn2 1.045 1.51 0.6 0.63", "96 Ga2Zn 0.968 2.29 0.5 0.23", "97 Ga3 0.971 2.12 0.6 0.75", "98 GaZn3 0.989 1.86 1.0 0.90", "99 Ga2Zn 0.989 1.92 0.3 1.44", "100 Ga2Zn 1.073 1.45 0.8 1.02", "101 GaZn2 0.990 2.00 0.5 0.50", "102 Ga2Zn2 0.973 1.87 1.4 0.41", "103 Ga2Zn2 0.981 2.16 1.1 0.98", "104 Ga2Zn 1.017 1.59 0.9 0.87", "105 GaZn3 0.973 2.20 0.7 0.29", "106 GaZn2 0.969 2.35 1.3 0.69", "107 Ga2Zn2 0.976 2.36 0.8 1.54", "108 GaZn3 1.008 1.65 0.4 0.91", "109 GaZn2 0.998 1.66 0.6 0.28", "110 Ga2Zn2 0.997 1.64 1.4 0.55", "111 Ga2Zn 0.984 1.88 0.4 1.04", "112 GaZn2 0.986 1.77 0.7 0.22", "113 GaZn2 0.976 2.19 0.6 0.39", "114 Ga2Zn 1.008 1.66 0.9 0.55", "115 Zn4 0.968 2.42 0.6 0.30", "116 GaZn3 1.014 1.68 1.6 0.55", "117 Ga2Zn2 1.002 1.62 1.0 0.56", "118 GaZn2 0.990 1.79 1.4 0.42", "119 GaZn3 0.992 1.62 1.2 0.88", "120 Ga2Zn 1.034 1.57 0.9 0.56", "121 Ga2Zn 0.988 1.80 0.3 0.60", "122 Ga2Zn 0.985 2.13 0.3 1.42", "123 GaZn3 0.996 1.76 0.7 0.43", "124 Ga3 0.987 1.70 1.2 1.21", "125 Ga2Zn 1.030 1.58 0.5 1.14", "126 GaZn2 1.005 1.69 0.3 0.38", "127 Zn4 0.992 1.58 0.7 0.13", "128 Ga2Zn2 0.976 2.14 0.9 1.35", "129 GaZn3 0.989 1.88 1.5 0.81", "130 Ga2Zn 0.974 2.14 0.4 0.49", "131 Ga2Zn2 0.985 1.81 1.0 0.62", "132 Ga2Zn2 0.978 2.11 1.1 0.90", "133 GaZn3 0.986 2.18 1.1 1.24", "134 Ga3 0.966 2.54 0.7 1.03", "135 Ga2Zn2 1.064 1.36 1.5 0.85", "136 Ga2Zn 1.045 1.54 0.4 0.88", "137 Ga2Zn 0.983 1.68 1.2 0.71", "138 Zn4 0.975 2.12 1.2 0.69", "139 GaZn3 0.982 2.08 0.9 1.41", "140 Ga2Zn 1.065 1.48 1.4 0.68", "141 Ga2Zn 0.978 2.42 0.5 1.26", "142 Ga2Zn2 0.973 2.23 1.0 0.96", "143 GaZn2 0.973 2.59 0.3 0.75", "144 GaZn3 0.969 2.70 1.2 1.16", "145 Zn4 1.005 1.64 0.3 0.74", "146 Ga2Zn 1.011 1.52 0.8 0.77", "147 Ga3Zn 0.966 2.65 1.5 0.73", "148 Ga2Zn2 1.038 1.59 1.0 0.85", "149 Ga2Zn 0.984 1.83 1.1 0.21", "150 Ga2Zn 1.036 1.54 0.3 0.79", "151 GaZn2 0.970 2.31 1.2 0.63", "152 GaZn3 0.994 1.86 0.8 0.86", "153 Ga2Zn 1.066 1.46 1.6 0.59", "154 GaZn2 1.005 1.64 0.3 0.42", "155 Ga2Zn 0.985 1.81 1.5 0.41", "156 GaZn2 1.010 1.55 0.2 0.45", "157 Ga2Zn2 0.978 1.93 1.0 0.00", "158 Ga2Zn2 0.972 2.41 0.8 1.26", "159 Ga3 0.967 2.39 0.4 0.82", "160 GaZn2 0.974 2.10 2.2 0.19", "161 Ga2Zn2 0.987 1.80 0.8 1.23"], "mean_eV": 0.75, "standard_deviation_eV": 0.35, "mean_by_metals_eV": {"Zn4": "0.46 at 4 sites", "GaZn2": "0.48 at 17 sites", "Ga2Zn": "0.78 at 31 sites", "GaZn3": "0.83 at 12 sites", "Ga3": "0.85 at 6 sites", "Ga2Zn2": "0.92 at 17 sites", "Ga3Zn": "0.95 at 3 sites"}}, "cell's_gap_eV": {"r²SCAN": 1.6, "HSE06": 2.83, "DD-PBE0": 4.1, "HISS": 3.76, "HSE06, relaxed": 2.86}, "lowest_at_charge_+1": [{"site": "O 157 (Ga2Zn2)", "its_metals_in_the_perfect_film_(and_how_many_O_each_has)": "Ga at 1.85 Å (4 O), Zn at 2.06 Å (5 O), Ga at 2.08 Å (5 O), Zn at 2.09 Å (4 O)", "hydrogen_is": "a hydroxyl", "hydrogen": [{"nearest_O_Å": 0.978, "next_O_Å": 1.93, "between_those_O_Å": 2.85, "nearest_O's_metals": "Ga at 1.88 Å (5 O), Zn at 2.09 Å (4 O)", "Bader_charge_e": 0.61}], "H's_wavenumbers_cm⁻¹": [3476, 1069, 770], "film's_change": {"furthest_move": "O by 1.01 Å", "move_over_0.5_Å": "4 O and 1 Zn", "bonds_broken": "3 Ga–O and 4 Zn–O", "bonds_made": "2 Zn–O"}, "atoms_within_3.5_Å_xyz": "H 0.00 0.00 0.00; O 0.81 -0.07 -0.54; O -1.40 -0.66 1.15; Ga 2.36 -0.38 0.48; Zn 0.23 0.67 -2.40; Zn -0.72 -2.38 0.35; O -1.36 1.45 -1.55; O 1.43 0.12 2.16; Ga -0.18 -0.85 2.64; O -0.03 -2.58 -1.45; O 0.55 -2.44 1.88; Ga -2.41 0.66 1.99; Zn -0.38 3.00 -1.11; Ga 1.55 -1.96 -2.16", "formation_energy_eV": {"r²SCAN": -0.62, "HSE06": -0.37, "DD-PBE0": 0.11, "HISS": -0.25, "HSE06, relaxed": -0.35}}, {"site": "O 127 (Zn4)", "its_metals_in_the_perfect_film_(and_how_many_O_each_has)": "Zn at 1.91 Å (4 O), Zn at 1.96 Å (4 O), Zn at 2.01 Å (4 O), Zn at 2.03 Å (4 O)", "hydrogen_is": "a hydroxyl", "hydrogen": [{"nearest_O_Å": 0.992, "next_O_Å": 1.59, "between_those_O_Å": 2.56, "nearest_O's_metals": "Zn at 1.97 Å (4 O), Zn at 1.97 Å (4 O), Zn at 2.09 Å (4 O)", "Bader_charge_e": 0.62}], "H's_wavenumbers_cm⁻¹": [3109, 1146, 1038], "film's_change": {"furthest_move": "Zn by 0.71 Å", "move_over_0.5_Å": "2 Zn", "bonds_broken": "1 Ga–O and 2 Zn–O", "bonds_made": "1 Zn–O"}, "atoms_within_3.5_Å_xyz": "H 0.00 0.00 0.00; O 0.40 0.17 0.89; O -0.94 -0.11 -1.28; Ga -1.14 1.74 -1.12; Zn -1.31 -1.99 0.03; Zn 2.03 -0.94 0.91; Zn -0.71 -0.42 2.40; Zn 1.51 1.94 0.86; O 0.59 2.48 -0.81; O 2.47 -1.28 -0.96; O 0.31 -2.92 -0.43; O -0.63 -2.31 1.94; O -2.27 2.11 0.21; Ga -1.03 -1.06 -2.86; O 2.98 0.75 1.34; Zn -3.17 0.54 0.96; O -3.12 -1.47 0.43; Ga 1.46 -2.61 -1.78", "formation_energy_eV": {"r²SCAN": -0.48, "HSE06": -0.21, "DD-PBE0": 0.33, "HISS": 0.2, "HSE06, relaxed": -0.19}}], "lowest_H⁻_at_charge_−1,_from_159_starts": [{"hydrogen_is": "H on metal", "hydrogen": [{"nearest_O_Å": 2.647, "its_metals": "Zn at 1.60 Å (3 O), Zn at 1.67 Å (3 O)", "Bader_charge_e": -0.4}], "H's_wavenumbers_cm⁻¹": [1685, 1204, 567], "film's_change": {"furthest_move": "Zn by 2.16 Å", "move_over_0.5_Å": "2 Zn, 1 Ga and 2 O", "bonds_broken": "4 Zn–O", "bonds_made": "1 Ga–O and 3 Zn–O"}, "atoms_within_3.5_Å_xyz": "H 0.00 0.00 0.00; Zn 0.71 1.14 0.87; Zn -1.16 0.66 -1.00; O -1.51 -2.13 0.46; O -2.59 0.63 0.29; O 2.53 1.01 0.30; O -0.56 -0.18 -2.73; Ga -2.27 -0.81 1.45; O 2.19 -1.26 -1.57; O 1.47 0.54 2.67; O -0.65 2.37 -1.94; O -0.19 2.72 1.58; O -1.35 -0.27 2.93; Ga 2.92 0.44 -1.37; Zn 0.86 -1.51 -2.95; Zn -2.12 2.37 1.36; O 2.71 -1.85 1.20", "formation_energy_eV": {"r²SCAN": 0.24, "HSE06": 0.01, "DD-PBE0": -0.55, "HISS": -0.45, "HSE06, relaxed": -0.01}, "notes": ["It came from the search at a single site, whose runs are in that one's record.", "The film doesn't go back once this form is undone, but in r²SCAN stays 0.51 eV over where it began, which could hide a gain of its own."]}, {"hydrogen_is": "H on metal", "hydrogen": [{"nearest_O_Å": 2.507, "its_metals": "Zn at 1.64 Å (4 O), Zn at 1.69 Å (3 O)", "Bader_charge_e": -0.43}], "H's_wavenumbers_cm⁻¹": [1698, 1082, 561], "film's_change": {"furthest_move": "Zn by 1.12 Å", "move_over_0.5_Å": "1 Zn and 1 O", "bonds_broken": "1 Zn–O", "bonds_made": "1 Zn–O"}, "atoms_within_3.5_Å_xyz": "H 0.00 0.00 0.00; Zn -1.29 -0.54 -0.85; Zn 0.42 1.63 -0.14; O 2.28 1.05 0.02; O -2.65 0.32 0.37; O -1.54 -2.25 0.44; O -0.60 -0.45 -2.73; O -0.42 2.26 -1.85; O -0.24 2.63 1.40; Ga 2.61 -0.10 1.47; O 2.15 -1.43 -1.65; Ga -2.39 -1.05 1.61; O 1.42 0.36 2.74; Zn -2.13 2.08 1.34; Ga 2.89 0.26 -1.51; O 2.60 -1.87 1.04; Ga 0.29 1.17 -3.17; O -1.43 -0.59 3.05", "formation_energy_eV": {"r²SCAN": 0.37, "HSE06": 0.14, "DD-PBE0": -0.42, "HISS": -0.31, "HSE06, relaxed": 0.13}}, {"hydrogen_is": "H on metal", "hydrogen": [{"nearest_O_Å": 2.478, "its_metals": "Ga at 1.59 Å (3 O), Zn at 1.80 Å (4 O)", "Bader_charge_e": -0.44}], "H's_wavenumbers_cm⁻¹": [1837, 941, 581], "film's_change": {"furthest_move": "Zn by 1.15 Å", "move_over_0.5_Å": "3 Zn, 1 Ga and 1 O", "bonds_broken": "2 Ga–O and 4 Zn–O", "bonds_made": "3 Zn–O"}, "atoms_within_3.5_Å_xyz": "H 0.00 0.00 0.00; Ga -1.23 0.55 -0.85; Zn 1.06 1.07 0.99; O 2.48 -0.05 -0.04; O -1.46 -0.66 -2.16; O -0.62 1.99 1.72; O -2.74 0.77 0.18; O -0.93 2.28 -1.56; O 1.47 -0.17 2.53; Ga 2.40 -1.48 1.23; Zn 2.55 0.01 -2.01; O 1.02 0.63 -3.06; Zn 0.04 -1.08 -3.27; Ga -2.39 2.15 1.38", "formation_energy_eV": {"r²SCAN": 0.42, "HSE06": 0.26, "DD-PBE0": -0.26, "HISS": -0.07, "HSE06, relaxed": 0.24}}], "level_(+1/−1)_with_H⁻_alone_at_−1,_from_the_conduction_edge_eV": {"r²SCAN": 0.43, "HSE06": 0.19, "DD-PBE0": -0.33, "HISS": -0.1, "HSE06, relaxed": 0.17}, "methods_agree_on_its_sign": false, "lowest_hydroxyls_beside_two_trapped_electrons_at_charge_−1,_from_371_starts": [{"hydrogen_is": "a hydroxyl", "hydrogen": [{"nearest_O_Å": 0.98, "next_O_Å": 2.18, "between_those_O_Å": 3.12, "nearest_O's_metals": "Ga at 2.01 Å (3 O), Zn at 2.09 Å (4 O), Zn at 2.11 Å (5 O)", "Bader_charge_e": 0.6}], "trapped_electrons": {"of_the_highest_filled_level": "Ga with 3 O has 22% (and gains 0.79 e), Zn with 3 O has 18% (and gains 0.42 e)", "closest_of_those_metals": "Ga–Zn at 2.40 Å, against 3.80 in the perfect film"}, "H's_wavenumbers_cm⁻¹": [3487, 980, 875], "film's_change": {"furthest_move": "Ga by 1.43 Å", "move_over_0.5_Å": "3 Ga, 2 Zn and 2 O", "bonds_broken": "3 Ga–O and 5 Zn–O", "bonds_made": "2 Ga–O and 3 Zn–O"}, "atoms_within_3.5_Å_xyz": "H 0.00 0.00 0.00; O 0.04 0.82 -0.53; O -0.29 -1.37 1.67; Ga 0.48 2.29 0.76; Zn -1.78 0.91 -1.54; Zn 1.50 0.44 -2.01; Zn -2.05 -0.42 1.68; O 0.76 -1.40 -2.23; O -2.82 0.41 0.08; O 1.88 -2.33 0.23; O -1.20 2.48 1.55; Ga 0.72 -2.90 -1.14; Ga 1.34 -2.05 2.05", "formation_energy_eV": {"r²SCAN": -0.02, "HSE06": -0.24, "DD-PBE0": -0.71, "HISS": -0.43, "HSE06, relaxed": -0.26}, "notes": ["It was relaxed from a minimum that the search at a single site met, and then tested and converged like the others.", "The film doesn't go back once this form is undone, but in r²SCAN stays 0.50 eV over where it began, which could hide a gain of its own."]}, {"hydrogen_is": "a hydroxyl", "hydrogen": [{"nearest_O_Å": 0.984, "next_O_Å": 1.72, "between_those_O_Å": 2.66, "nearest_O's_metals": "Ga at 1.99 Å (6 O), Zn at 1.99 Å (3 O), Zn at 2.19 Å (4 O)", "Bader_charge_e": 0.61}], "trapped_electrons": {"of_the_highest_filled_level": "Ga with 3 O has 22% (and gains 0.80 e), Zn with 3 O has 14% (and gains 0.30 e), Zn with 3 O has 9% (and gains 0.18 e)", "closest_of_those_metals": "Ga–Zn at 2.55 Å, against 3.37 in the perfect film"}, "H's_wavenumbers_cm⁻¹": [3326, 1142, 885], "film's_change": {"furthest_move": "O by 2.22 Å", "move_over_0.5_Å": "1 O and 2 Zn", "bonds_broken": "1 Ga–O and 3 Zn–O", "bonds_made": "1 Ga–O and 2 Zn–O"}, "atoms_within_3.5_Å_xyz": "H 0.00 0.00 0.00; O -0.86 -0.48 -0.06; O 1.66 0.35 -0.29; Zn 0.19 -2.29 0.60; Ga 0.94 1.78 -1.33; Zn -1.86 -0.24 1.65; Ga -1.86 -0.20 -1.75; O -0.30 1.01 -2.45; O -0.34 -1.60 2.29; O -0.06 2.84 -0.23; Ga 2.28 -0.93 -1.46; O 1.38 -2.51 -0.94; Zn 0.17 0.21 3.11; O -1.03 -1.65 -2.66; Zn 3.07 0.47 1.12; O 1.84 0.92 2.58; O -2.74 1.54 -1.25", "formation_energy_eV": {"r²SCAN": 0.38, "HSE06": 0.18, "DD-PBE0": -0.32, "HISS": -0.13, "HSE06, relaxed": 0.16}, "notes": ["The film doesn't go back once this form is undone, but in r²SCAN stays 2.02 eV over where it began, which could hide a gain of its own."]}, {"hydrogen_is": "a hydroxyl", "hydrogen": [{"nearest_O_Å": 0.973, "next_O_Å": 1.89, "between_those_O_Å": 2.82, "nearest_O's_metals": "Zn at 1.90 Å (5 O), Zn at 1.95 Å (4 O)", "Bader_charge_e": 0.6}], "trapped_electrons": {"of_the_highest_filled_level": "Ga with 3 O has 16% (and gains 0.65 e), Ga with 3 O has 15% (and gains 0.62 e)", "closest_of_those_metals": "Ga–Ga at 2.47 Å, against 3.40 in the perfect film"}, "H's_wavenumbers_cm⁻¹": [3538, 940, 633], "film's_change": {"furthest_move": "O by 3.32 Å", "move_over_0.5_Å": "3 O, 2 Ga and 5 Zn", "bonds_broken": "4 Ga–O and 6 Zn–O", "bonds_made": "1 Ga–O and 6 Zn–O"}, "atoms_within_3.5_Å_xyz": "H 0.00 0.00 0.00; O -0.38 0.21 -0.87; O 1.03 0.22 1.57; Zn 0.16 2.05 -1.24; Zn -1.83 -0.61 -1.80; Ga 2.45 -0.83 0.92; O 2.03 1.63 -1.00; Zn -0.09 -1.04 2.63; O -0.68 2.74 0.44; O -1.91 -0.69 2.12; Zn 0.13 1.96 2.30; O -2.05 -2.29 -0.48; O 1.68 -1.28 -2.34; Ga -2.90 -1.08 0.67; Zn -2.52 2.01 0.30; O -3.19 0.27 -0.59; Ga 2.07 -2.42 -0.94; Zn 2.53 2.05 0.83; Ga 2.41 0.43 -2.31", "formation_energy_eV": {"r²SCAN": 0.41, "HSE06": 0.13, "DD-PBE0": -0.33, "HISS": -0.08, "HSE06, relaxed": 0.11}, "notes": ["The film doesn't go back once this form is undone, but in r²SCAN stays 1.82 eV over where it began, which could hide a gain of its own."]}, {"hydrogen_is": "a hydroxyl", "hydrogen": [{"nearest_O_Å": 0.972, "next_O_Å": 2.54, "between_those_O_Å": 2.96, "nearest_O's_metals": "Ga at 1.87 Å (4 O), Zn at 2.27 Å (5 O)", "Bader_charge_e": 0.56}], "trapped_electrons": {"of_the_highest_filled_level": "Zn with 3 O has 23% (and gains 0.56 e), Zn with 2 O has 23% (and gains 0.64 e)", "closest_of_those_metals": "Zn–Zn at 2.33 Å, against 3.03 in the perfect film"}, "H's_wavenumbers_cm⁻¹": [3567, 762, 533], "film's_change": {"furthest_move": "O by 2.21 Å", "move_over_0.5_Å": "6 O, 1 Ga and 2 Zn", "bonds_broken": "6 Zn–O", "bonds_made": "2 Ga–O and 5 Zn–O"}, "atoms_within_3.5_Å_xyz": "H 0.00 0.00 0.00; O 0.48 0.50 0.68; Zn -1.13 -1.51 -1.44; Ga 1.71 -0.42 1.74; O -1.42 1.68 -1.26; Zn 1.03 -1.01 -2.18; Zn -0.66 0.91 2.60; O -2.28 -1.90 0.04; Ga -0.28 2.97 -0.28; O -1.06 2.64 1.50; O 0.56 -0.51 3.19; O 2.86 -0.30 -1.66; O 0.80 2.78 -1.82", "formation_energy_eV": {"r²SCAN": 0.47, "HSE06": 0.27, "DD-PBE0": -0.26, "HISS": -0.02, "HSE06, relaxed": 0.25}, "notes": ["The film doesn't go back once this form is undone, but in r²SCAN stays 0.12 eV over where it began, which could hide a gain of its own."]}], "that_level_with_the_lower_of_H⁻_and_a_hydroxyl_beside_two_trapped_electrons_eV": {"r²SCAN": 0.3, "HSE06": 0.06, "DD-PBE0": -0.41, "HISS": -0.1, "HSE06, relaxed": 0.05}, "methods_agree_on_that_one's_sign": false, "notes": ["The defect was undone at 60 minima of charge +1, and the film gained under 0.05 eV at each."], "run_times": ["rough r²SCAN relaxations of a search, in our DFT code, 34 runs (163 atoms): 305 to 635 s each on 8 vCPUs (AMD EPYC, Intel Xeon).", "rough r²SCAN relaxations of a search, in our DFT code, 39 runs (162 to 163 atoms): 8 to 60 s each on one H200.", "r²SCAN single points at the search's sites, with the search for lower states, in our DFT code, 4 runs (163 atoms): 59 to 78 s each on one H200.", "r²SCAN relaxation and single point, in our DFT code, 10 runs (162 to 163 atoms): 11 to 15 s each on one H200.", "single points in HSE06, DD-PBE0, HISS, with the search for lower states, in our DFT code, 21 runs (162 to 163 atoms): 34 to 48 s each on one H200.", "HSE06 relaxation and single point, in our DFT code, 10 runs (162 to 163 atoms): 17 to 24 s each on one H200.", "single points in r²SCAN, HSE06, DD-PBE0, HISS, with the search for lower states, in our DFT code (162 atoms): 104 s on one H200.", "single points in HSE06, with the search for lower states, in our DFT code (162 atoms): 31 s on one H200.", "the whole cell's rough r²SCAN force constants, by finite differences, in our DFT code, 18 runs (163 atoms): 99 to 131 s each on one H200.", "r²SCAN saddle search and single point, in our DFT code, 11 runs (163 atoms): 12 to 18 s each on one H200.", "HSE06 saddle search and single point, in our DFT code, 11 runs (163 atoms): 21 to 41 s each on one H200.", "the molecule H₂ in each method, in our DFT code (2 atoms): 50 s on one H200.", "r²SCAN saddle search and single point, in our DFT code, 6 runs (163 atoms): 279 to 438 s each on 8 vCPUs (Intel Xeon).", "single points in HSE06, DD-PBE0, HISS, with the search for lower states, in our DFT code, 9 runs (163 atoms): 41 to 68 s each on one H100.", "HSE06 saddle search and single point, in our DFT code, 5 runs (163 atoms): 28 to 66 s each on one H100.", "the whole cell's rough r²SCAN force constants, by finite differences, in our DFT code, 6 runs (163 atoms): 114 to 151 s each on one H100.", "r²SCAN force constants by finite differences, in our DFT code, 9 runs (163 atoms): 9 to 13 s each on one H200.", "rough r²SCAN relaxations of a search, in our DFT code, 100 runs (162 to 163 atoms): 90 to 2,701 s each on 4 vCPUs (AMD EPYC, Intel Xeon).", "r²SCAN relaxation and single point, in our DFT code, 8 runs (162 to 163 atoms): 133 to 507 s each on 8 vCPUs (AMD EPYC, AMD EPYC 9755, Intel Xeon).", "HSE06 relaxation and single point, in our DFT code, 3 runs (163 atoms): 22 to 37 s each on one H100.", "r²SCAN force constants by finite differences, in our DFT code, 4 runs (163 atoms): 271 to 632 s each on 8 vCPUs (AMD EPYC, AMD EPYC 9755).", "single points in HSE06, DD-PBE0, HISS, with the search for lower states, in our DFT code (163 atoms): 728 s on 16 vCPUs (AMD EPYC).", "HSE06 relaxation and single point, in our DFT code (163 atoms): 355 s on 16 vCPUs (AMD EPYC)."]}